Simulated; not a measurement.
{"formula": "Ni5AlSi", "space_group": "P4/mmm", "property": "magnetic moments under pressure", "method": {"name": "r²SCAN, from cells of slightly less and more volume with the shape and atoms relaxed, at 0 K", "program": "dft", "known_error": "In our tests of r²SCAN on three strongly magnetic metals, the net moment's fall with pressure was within 12% of the measured one in two of them, but three times too small in YFe₂, and in 29 crystals whose d ln m/d ln V was 1 or more, another meta-GGA found no magnetic order in half, and typically differed by a factor of two in the rest."}, "caution": "The crystal's structure or ground state is in some doubt; see the notes after the results.", "values": {"log_moment_slope_with_log_volume": 2.38, "hydrostatic_bulk_modulus_GPa": 195}, "structure": {"cell": {"a": 3.599, "c": 6.19}, "sites": [["Ni", "1a", 0, 0, 0], ["Ni", "4i", 0, 0.5, 0.28], ["Al", "1c", 0.5, 0.5, 0], ["Si", "1b", 0, 0, 0.5]], "relaxed_in": "r²SCAN", "starting_structure": "a guess, made by putting other elements into a known structure and scaling its cell"}, "ground_state": {"method": "r²SCAN", "program": "dft", "energy_above_hull_meV_per_atom": 68, "magnetic_order": "ferromagnetic", "kind_of_order_is_decided_in_this_method": false}, "notes_on_the_results": {"notes": ["With 2% less and more volume (steps of 0.02 in ln V), and the shape and atoms relaxed, in the same magnetic order, the pressure changes by +4.08 and −3.73 GPa, which is a bulk modulus of 195 GPa. Each 1% of volume changes a by 0.34% and c by 0.32%.", "The integral of the spin density's size, which is 0.07 μB per atom, changes by −4.93% when squeezed and by +4.60% when stretched, so d ln m/d ln V is 2.38. The net moment changes by −0.014 and +0.012 μB per formula unit.", "The remaining notes are on the crystal's structure and ground state.", "The magnetic order is undecided, since the lowest states are too close to rank with confidence. DFT often gives a metal weak moments that the real one lacks, so this one's may not be real."]}, "run_times": {"this_property": ["r²SCAN relaxation in a fixed cell, 7 runs (7 atoms, 1,152 k-points, spin-polarised): from 10 s (1 step) to 22 s (3 steps) on 16 vCPUs (Intel Xeon), summing to 1.8 min."]}}